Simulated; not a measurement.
{"formula": "TaCo2Ru", "space_group": "P4/mmm", "property": "electric field gradients and quadrupole couplings", "method": {"name": "r²SCAN", "program": "dft", "known_error": "In our tests on 74 crystals, none a known magnet or with a U, 83 quadrupole couplings lay typically 10% from the measured ones, but small ones can be far off, and in four salts with nearly degenerate d orbitals Fe's Mössbauer splittings were mostly 1.6 to 3 times too large."}, "notes": ["The gradients are for atoms at rest. Vzz is the tensor's principal value of largest size. A coupling is the size of eQVzz/h, for the isotope's tabulated quadrupole moment Q (Stone, IAEA, INDC(NDS)-0833, 2021).", "Spin–orbit coupling is left out, which can move the gradients at and beside Ta. In our tests it moved some heavy elements' by next to nothing, and Bi's in Bi₂Se₃ by over half.", "The gradients are those of the magnetic state, whose order, uneven filling of the orbitals or slight distortion can give a site a gradient or an asymmetry that the structure's symmetry forbids. Where it makes a site's atoms differ, the largest is given. An NQR line leaves out the hyperfine field of that order, which would split it.", "The remaining notes are on the crystal's structure and ground state.", "r²SCAN puts the magnetic metals Cr, Fe and Co too low in energy beside many of their compounds, so one that has been made can seem unstable, most of all where that element is among its competing phases.", "r²SCAN can give a metal moments that are too large, or that the real one lacks, and can choose the wrong order."], "caution": "Some of these results are doubtful; see the notes after them.", "structure": {"cell": {"a": 3.773, "c": 3.68}, "sites": [["Ta", "1a", 0, 0, 0], ["Co", "2e", 0, 0.5, 0.5], ["Ru", "1c", 0.5, 0.5, 0]], "relaxed_in": "r²SCAN", "starting_structure": "a calculated one from the Alexandria database"}, "values": {"sites": {"Ta": {"Vzz_1e21_V_per_m2": 3.76, "asymmetry": 0.0, "isotope": "181Ta", "quadrupole_coupling_size_MHz": 288, "highest_NQR_line_MHz": 61.8}, "Co": {"Vzz_1e21_V_per_m2": 1.65, "asymmetry": 0.3, "Vzz_axis": "along c", "isotope": "59Co", "quadrupole_coupling_size_MHz": 16.7, "highest_NQR_line_MHz": 3.55}, "Ru": {"Vzz_1e21_V_per_m2": -0.99, "asymmetry": 0.0, "isotope": "101Ru", "quadrupole_coupling_size_MHz": 11.1, "highest_NQR_line_MHz": 3.32}}}, "ground_state": {"method": "r²SCAN", "program": "dft", "energy_above_hull_meV_per_atom": 61, "magnetic_order": "antiferromagnetic"}, "notes_on_the_results": {"notes": ["By Löwdin's projections, Co's d orbitals hold 7.72 electrons, and dxy + dx²−y² − (dxz + dyz)/2 − dz² is +0.09, with z along the axis of Vzz. These counts move charge from anions to cations, so they compare only between sites with like neighbours, and to about 0.03 electron. A positive imbalance makes Vzz more positive, but uneven p orbitals, which aren't counted, often outweigh it.", "At Ta and Ru, a coarser mesh of k-points may change the gradient by up to a quarter, or by 0.04 × 10²¹ V/m² where it is small."]}, "run_times": {"this_property": ["r²SCAN single point with electric field gradients, 2 runs (8 atoms, spin-polarised): 26 s (1,728 k-points) and 44 s (3,600 k-points) on 16 vCPUs (AMD EPYC).", "r²SCAN single point (8 atoms, 1,944 k-points, spin-polarised): 39 s on 16 vCPUs (AMD EPYC).", "Together these used 29 vCPU-minutes."]}}